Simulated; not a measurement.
{"formula": "LaFeRuP2", "space_group": "I-4m2", "property": "Mössbauer parameters", "of": {"nucleus": "99Ru"}, "method": {"name": "r²SCAN", "program": "dft", "known_error": "In our tests its isomer shifts missed 11 measured ones by 0.06 mm/s on average, of a range of 1.9."}, "notes": ["The parameters are for atoms at rest. Velocities are for the γ ray of 89.4 keV. The coupling is eQVzz, for the excited level's tabulated quadrupole moment Q of +231 mb (Stone, IAEA, INDC(NDS)-0833, 2021).", "The hyperfine field rests on the calculated magnetic order, leaves out its orbital and dipolar parts, which can be as large, and isn't given as a value. In our tests on two oxides, with parallel spins, it was 0.9 and 2.9 times the measured one.", "The isomer shift is against Ru metal, from the density at the nucleus by a straight line that is fitted to the measured shifts of 11 sites. Four of those are complex ions, which we calculated in salts of our own choice. We haven't compared this nucleus's calculated couplings with measured ones.", "The gradients are those of the magnetic state, whose order, uneven filling of the orbitals or slight distortion can give a site a gradient or an asymmetry that the structure's symmetry forbids.", "The remaining notes are on the crystal's structure and ground state.", "r²SCAN puts the magnetic metals Cr, Fe and Co too low in energy beside many of their compounds, so one that has been made can seem unstable, most of all where that element is among its competing phases.", "r²SCAN can give a metal moments that are too large, or that the real one lacks, and can choose the wrong order."], "values": {"sites": {"Ru": {"isomer_shift_mm_per_s": -0.28, "quadrupole_coupling_mm_per_s": 0.36, "Vzz_1e21_V_per_m2": 4.61, "asymmetry": 0.04, "Vzz_axis": "along c", "contact_hyperfine_field_T": null}}}, "structure": {"cell": {"a": 3.911, "c": 11.102}, "sites": [["La", "2a", 0, 0, 0], ["Fe", "2c", 0, 0.5, 0.25], ["Ru", "2d", 0, 0.5, 0.75], ["P", "4e", 0, 0, 0.3528]], "relaxed_in": "r²SCAN", "starting_structure": "a calculated one from the Alexandria database"}, "ground_state": {"method": "r²SCAN", "program": "dft", "energy_above_hull_meV_per_atom": 59, "magnetic_order": "antiferromagnetic"}, "notes_on_the_results": {"notes": ["At Ru the calculation gives a contact hyperfine field of size 0.4 T.", "By Löwdin's projections, Ru's d orbitals hold 7.51 electrons, and dxy + dx²−y² − (dxz + dyz)/2 − dz² is −0.13, with z along the axis of Vzz. These counts move charge from anions to cations, so they compare only between sites with like neighbours, and to about 0.03 electron. A positive imbalance makes Vzz more positive, but uneven p orbitals, which aren't counted, often outweigh it."]}, "run_times": {"this_property": ["r²SCAN single point with electric field gradients, 2 runs (10 atoms, spin-polarised): 2.6 min (1,152 k-points) and 4.2 min (2,400 k-points) on 16 vCPUs (AMD EPYC).", "r²SCAN single point (10 atoms, 540 k-points, spin-polarised): 97 s on 16 vCPUs (AMD EPYC).", "Together these used 2.3 vCPU-hours."]}}